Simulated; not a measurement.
{"formula": "Cd3ZnTe4", "space_group": "I-42m", "property": "point defect", "of": {"defect": "Zn on Cd's site", "site": ["Cd", "4d", 0, 0.5, 0.25]}, "method": {"name": "r²SCAN+rVV10 supercell at one k-point, searched from several starting structures in PBEsol, corrected for its size, and set against HSE06's band edges", "program": "VASP 6.6.1, with our DFT code for the band edges and the permittivity, and pydefect 0.10.1 for the correction", "known_error": "This sort of defect wasn't checked systematically, but donors' levels deeper than 0.1 eV were 0.4 eV from measured ones on average, and anion vacancies' 0.6 eV; formation energies were 0.5 eV off for Schottky and Frenkel pairs, nearly all in halides, and a like calculation of neutral oxygen vacancies was 0.8 eV off."}, "notes": ["Charges from +2 to −2 were calculated, in a supercell of 48 atoms whose images lie 12.0 Å apart. There, at one mean-value k-point, away from Γ, VASP relaxed 14 defect structures with PBEsol, and then, with r²SCAN+rVV10, the best at each charge that the defect held. A relaxation stops, often at its first step in the second functional, once it is predicted to gain under 4 meV more in the first or 8 meV in the second, and that gain is counted. One that runs out of steps may have up to 50 meV left. The size correction (after Kumagai and Oba) uses a static permittivity of 10.4 to 10.5 by axis. Of two sites it is on the one that is lowest at a charge of 0, by 0.05 eV in PBEsol. Its other charges were started only there, and on another site its levels may differ.", "An electron that might trap itself beside it wasn't sought. Only the nearest neighbours are listed, so longer bonds may be left out.", "The remaining notes are on the crystal's structure and ground state.", "The gap in r²SCAN+rVV10 is typically 20 to 30% too narrow, by our tests.", "With spin–orbit coupling a gap in r²SCAN+rVV10 is usually too narrow, so it needn't be nearer the real one than the gap without."], "caution": "Some of these results are doubtful; see the notes after them.", "structure": {"cell": {"a": 6.409, "c": 12.79}, "sites": [["Cd", "2a", 0, 0, 0], ["Cd", "4d", 0, 0.5, 0.25], ["Zn", "2b", 0, 0, 0.5], ["Te", "8i", 0.2377, 0.2377, 0.3803]], "relaxed_in": "r²SCAN+rVV10", "starting_structure": "a calculated one from the Alexandria database"}, "values": {"host_band_gap_eV": 1.71, "stable_charges": [0], "transition_levels": [], "formation_energy_with_fermi_level_at_valence_band_top_eV": {"0": 0.04}, "formation_energy_with_fermi_level_in_mid_gap_eV": 0.04, "growth_for_these_energies": {"favours_the_defect": "most", "chemical_potentials_from_elements_at_0_K_eV": {"Zn": -0.04, "Cd": 0.0}, "in_equilibrium_with": ["solid ZnTe from the Materials Project"]}}, "ground_state": {"method": "r²SCAN+rVV10", "program": "our DFT code", "energy_above_hull_meV_per_atom": 4, "magnetic_order": "none"}, "notes_on_the_results": {"notes": ["Aligned by the mean electrostatic potential, HSE06's valence-band top lies 0.23 eV below r²SCAN+rVV10's, and its conduction-band bottom 0.19 eV above r²SCAN+rVV10's, whose gap is 1.29 eV with the supercell's settings. These values leave out spin–orbit coupling, which narrows the ground state's gap by 0.27 eV. Unless it is said below, a deep level stays put while those edges move, so its depth changes by that edge's shift.", "The defect is neutral at every Fermi level, with no level in the gap.", "At a charge of 0, it has 4 Te at 2.67 Å, where Cd had 4 Te at 2.81 Å.", "These energies put the crystal 4 meV per atom above its competing phases of other formulas, which is within the functional's error, so it is taken as level with them, which narrows the chemical potentials' range or fixes them.", "With the Fermi level at the valence-band top, the formation energy is 1.27 eV at a charge of +2. By these runs that charge is never stable, and in a larger cell the defect may not keep it."]}, "run_times": {"this_property": ["Our DFT code, r²SCAN single point, 2 runs (8 atoms): 5 s (32 k-points) and 12 s (147 k-points) on 4 vCPUs (Intel Xeon).", "Our DFT code, r²SCAN single point with band energies, 3 runs (8 atoms): from 6 s (32 k-points, bands at 3 k-points) to 19 s (32 k-points, bands at 39 k-points) on 4 vCPUs, summing to 40 s.", "Our DFT code, HSE06 single point (8 atoms, 75 k-points): 46 s on 16 vCPUs (Intel Xeon).", "Our DFT code, r²SCAN DFPT Γ-point phonons, permittivity and Born charges with their ground state (8 atoms, 5×5×5 k-mesh, 7×7×7 k-mesh for the density and further k-points of its own for the field's response): 4.1 min on 4 vCPUs (Intel Xeon 6975P-C).", "pydefect, finite-size charge corrections, 13 runs: 2 to 3 s each on 4 vCPUs (AMD EPYC), summing to 37 s.", "Its runs, timed or not, include those on the perfect crystal, and any on an element, but not those behind its hull of competing phases."]}}